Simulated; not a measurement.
{"formula": "Sr3Pd4Bi2", "space_group": "C2/m", "property": "plasma frequency and Fermi velocity", "method": {"name": "r²SCAN+rVV10", "program": "The DFT code and BoltzTraP2 26.3.1", "known_error": "In our tests on 28 metals, its plasma frequencies missed the measured ones by 13% in the median and were mostly too high, most of all in the magnets Fe and FeSn, at 1.7 and 2.6 times the measured."}, "notes": ["BoltzTraP2 interpolated the bands from 1876 irreducible k-points. The sums over the Fermi surface are at 300 K, without spin–orbit coupling. The plasma frequency is Drude's, unscreened. All electrons are taken to have one mean free path λ, which isn't calculated. Correlations that make electrons heavier are left out."], "caution": "Some of these results are doubtful; see the notes after them.", "values": {"plasma_frequency_eV": 2.95, "rms_fermi_velocity_1e5_m_per_s": 6.56, "resistivity_times_mean_free_path_1e-16_ohm_m2": 38.7, "lowest_plasma_frequency_eV": 0.4, "highest_plasma_frequency_eV": 4.45, "resistivity_times_mean_free_path_along_best_axis_1e-16_ohm_m2": 18.1, "resistivity_times_mean_free_path_along_worst_axis_1e-16_ohm_m2": null}, "structure": {"cell": {"a": 10.851, "b": 4.71, "c": 9.059, "beta": 96.72}, "sites": [["Sr", "2a", 0, 0, 0], ["Sr", "4i", 0.3705, 0, 0.6158], ["Pd", "4i", 0.0795, 0, 0.6273], ["Pd", "4i", 0.2592, 0, 0.9137], ["Bi", "4i", 0.33, 0, 0.2194]], "relaxed_in": "r²SCAN+rVV10", "starting_structure": "a calculated one from the Alexandria database"}, "ground_state": {"method": "r²SCAN+rVV10", "program": "dft", "energy_above_hull_meV_per_atom": 60, "magnetic_order": "none"}, "notes_on_the_results": {"notes": ["The plasma frequency is 4.45 eV along b, 2.47 at 22° from [101] and 0.40 at 12° from [10−1], with a root mean square of 2.95. On their own k-mesh, these sums have 0.20 states per eV and atom at the Fermi level.", "The resistivity times λ is 18.1 × 10⁻¹⁶ Ω m² along b, 46.0 at 22° from [101] and 1800 at 11° from [10−1], with a harmonic mean of 38.7. A product of over 999 isn't given as a value, since it is only rough, and the k-mesh's noise can make it far too low."]}, "run_times": {"this_property": ["r²SCAN+rVV10 single point with band energies, 8 runs (9 atoms, 200 k-points): from 11 s (bands at 86 k-points) to 35 s (bands at 320 k-points) on 16 vCPUs (AMD EPYC), summing to 3.2 min.", "BoltzTraP2, band interpolation and Boltzmann transport, 4 runs (9 atoms, 4 bands): from 3 s (86 irreducible k-points) to 21 s (1,876 irreducible k-points) on 4 vCPUs (AMD EPYC), summing to 31 s.", "Together these used 54 vCPU-minutes."]}}